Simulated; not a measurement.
{"formula": "LiCa2CeTe4", "space_group": "P2/m", "property": "magnetic ground state among collinear orders", "method": {"name": "r²SCAN+rVV10", "program": "dft", "known_error": "On compounds of Ce, Yb and the actinides in our tests, it told rightly whether a magnet has a net moment or is an antiferromagnet in 29 of 41, and gave moments to 30 of 43 that have no magnetic order. Its competing phases and elements may have used any of our builds. Put on one zero, their energies agreed within 0.13 meV per atom in nine of ten, but about one magnetic run in fifty ended in another state."}, "notes": ["The moments are spins alone, and a site's is that within a sphere whose radius is about 0.4 of its atom's shortest bond.", "The values with spin–orbit coupling rest on a further run, with no atom moved and the spins started along c. All the others leave it out. A small change in Ce's spin doesn't show that the coupling matters little.", "r²SCAN leaves the 4f electron of trivalent Ce at the Fermi level, which can make an insulator a metal. A partly filled 4f shell has several states in r²SCAN, and a calculation can end in one that is up to 0.1 eV per atom above the lowest.", "Beside the open 4f shell of trivalent Ce, Eu or Yb, the gap in r²SCAN+rVV10 usually opens at the 4f levels, and was 4 to 8 times too narrow in our tests on five oxides.", "The moment on Ce is the spin alone, without the orbital moment, which opposes the spin and is usually larger."], "caution": "Some of these results are doubtful; see the notes after them.", "values": {"magnetic_order": "antiferromagnetic", "kind_of_order_is_decided_in_this_method": true, "net_moment_μB_per_formula_unit": 0.0, "site_moments_μB": {"Ce": [1.04, -1.04]}, "with_spin_orbit": {"sizes_of_spin_moments_μB": {"Ce": 1.03}}, "without_it_on_the_same_k_points": {"sizes_of_spin_moments_μB": {"Ce": 1.04}}, "list_of_orders": [{"order": "the ground state's order (spins opposed in all of the Ce–Ce pairs at 4.49 Å, all at 7.68 Å and all at 7.74 Å)", "energy_meV_per_magnetic_atom": -143}, {"order": "spins opposed in all of the Ce–Ce pairs at 4.49 Å, none at 7.68 Å and none at 7.74 Å", "energy_meV_per_magnetic_atom": -0.5}, {"order": "spins opposed in all of the Ce–Ce pairs at 4.49 Å, none at 7.68 Å and all at 7.74 Å", "energy_meV_per_magnetic_atom": -0.4}, {"order": "spins opposed in all of the Ce–Ce pairs at 4.49 Å, all at 7.68 Å and none at 7.74 Å", "energy_meV_per_magnetic_atom": -0.4}, {"order": "parallel spins", "energy_meV_per_magnetic_atom": 0}]}, "structure": {"cell": {"a": 7.678, "b": 4.503, "c": 7.734, "beta": 109}, "sites": [["Li", "1a", 0, 0, 0], ["Ca", "1f", 0, 0.5, 0.5], ["Ca", "1g", 0.5, 0, 0.5], ["Ce", "1e", 0.5, 0.5, 0], ["Te", "2m", 0.244, 0, 0.7522], ["Te", "2n", 0.2467, 0.5, 0.2472]], "relaxed_in": "r²SCAN+rVV10", "starting_structure": "a calculated one from the Alexandria database"}, "ground_state": {"method": "r²SCAN+rVV10", "program": "dft", "energy_above_hull_meV_per_atom": 28}, "notes_on_the_results": {"notes": ["A run with spin–orbit coupling can settle in several states, so it was started both afresh and from the saved density of a run without the coupling. The start from the density gives the values with the coupling, since it ended 148 meV per Ce atom below the fresh start, which had a gap of 0.44 eV. These starts can't rule out a still lower state. Each run that read the density was on the DFT code, and its time includes a repeat of the run that saved it.", "By their coarse meshes of k-points, the list's energies can be several meV off.", "Spins are opposed in all of the Ce–Ce pairs at 4.50 Å. The spins form alternating (1 1 −1) layers, 3.7 Å apart.", "This is the lowest state found from nine collinear starts. The list's distances and energies, per Ce, are from rougher runs with fewer k-points, on the structure relaxed from parallel spins. With the two compared states relaxed and with the full k-points, this state lies 1.6 meV per Ce below parallel spins. The list leaves out further states, from −0.1 up.", "The list's differences are far larger than the final runs', so its states probably have other fillings of the orbitals, and those differences aren't couplings of the spins."]}}